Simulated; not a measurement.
{"formula": "CaYMn4Ge4", "space_group": "P4/mmm", "property": "magnetocrystalline anisotropy and orbital moments", "method": {"name": "r²SCAN with spin–orbit coupling, in the projected form, by second variation, summed by tetrahedra, without the spins' canting", "program": "dft", "known_error": "On 20 ferromagnetic metals in our tests, given their measured structures and orders, it had the measured easy direction for 16 and the anisotropy constant within a factor of two for 10, but another order can reverse its sign. r²SCAN has no unique form for spins that can tilt. On 60 random magnets with small cells, in the DFT code but with smearing, older PAW data and coarser k-meshes, the spin–orbit part in its multicollinear form, which we trust less, differed from the projected form's by a median of 21%, and had the other sign for 6."}, "notes": ["In the calculated order, spins are opposed in all of the Mn–Mn pairs at 2.91 Å and in none at 4.12 Å. The real crystal's pattern can be another.", "The anisotropy is for 0 K, and includes the dipolar energy. We haven't tested the orbital moments against measurements.", "The remaining notes are on the crystal's structure and ground state.", "r²SCAN can give a metal moments that are too large, or that the real one lacks, and can choose the wrong order.", "r²SCAN's large moments on Mn made several metals' volumes over 5% too large in our tests."], "values": {"anisotropy_constant_MJ_per_m3": 0.59, "anisotropy_energy_meV_per_magnetic_atom": 0.17, "easy_axis": "c", "direction_is_clear_of_the_k_point_error": true, "orbital_moments_μB": {"spins along c": {"Mn": 0.012}, "spins along a": {"Mn": 0.013}}}, "structure": {"cell": {"a": 4.118, "c": 10.899}, "sites": [["Ca", "1a", 0, 0, 0], ["Y", "1d", 0.5, 0.5, 0.5], ["Mn", "4i", 0, 0.5, 0.2553], ["Ge", "2g", 0, 0, 0.3864], ["Ge", "2h", 0.5, 0.5, 0.1207]], "relaxed_in": "r²SCAN", "starting_structure": "a calculated one, made by putting other elements into a structure from the Materials Project or the Crystallography Open Database and relaxing it with the learned potential PET-OMat"}, "ground_state": {"method": "r²SCAN", "program": "dft", "energy_above_hull_meV_per_atom": 1, "magnetic_order": "antiferromagnetic"}, "notes_on_the_results": {"notes": ["Spin–orbit coupling is added to the collinear state by second variation. In r²SCAN the spin moments within atomic spheres are Mn ±3.58 μB.", "The easy axis is c. Spins at right angles to it, along a, cost 0.170 meV per magnetic atom more, so K = 0.59 MJ/m³.", "In meV per magnetic atom, the energy along a less that along c is made of +0.112 from spin–orbit coupling in second variation with smearing, +0.000 from removing the smearing and +0.058 from the dipolar fields between the atoms (without a sample's shape). Half the change in each element's spin–orbit energy is Ca +0.000, Y +0.003, Mn +0.055, Ge +0.054. That splits what two elements cause together equally between them, and would add up to the first part if second order were exact.", "Orbital moments are means over a site's atoms, projected on orthogonalised (Löwdin) atomic orbitals, in second variation, and positive where parallel to the atom's spin.", "The dipolar part is summed over the spin density of the run without spin–orbit coupling. It leaves out each atom's field on itself, taking an atom to be all the points that lie nearest to it. With touching spheres as the atoms, it would be +0.057 meV per magnetic atom, in place of +0.058.", "In its projected form, r²SCAN sees the spin density only along the direction that is being tested, so a tilt of the spins away from that direction has no exchange field. Symmetry lets the spins cant when they lie along some of these directions. The projected form leaves out the energy of that canting, which can exceed the whole anisotropy, and reverse its sign.", "The finest k-mesh has 784 points. The directions' energies are summed on it by tetrahedra, which have no smearing but converge more slowly with the k-mesh. The density, the spin and orbital moments and the elements' shares have a Gaussian smearing of 0.1 eV. The PAW data and the cutoff, of 528 eV, are the defaults of the DFT code."]}, "run_times": {"this_property": ["r²SCAN single point (20 atoms, 98 k-points, spin-polarised): 23 s on 8 vCPUs (Intel Xeon).", "NumPy and SciPy, dipolar sum over the spin density: 14 s on 8 vCPUs (Intel Xeon).", "r²SCAN single point with force-theorem magnetic anisotropy, continued from the converged state, 2 runs (20 atoms, 98 k-points, spin-polarised): 84 s and 4.9 min (784-point k-mesh for the non-self-consistent bands) on 8 vCPUs (Intel Xeon).", "Together these used 55 vCPU-minutes."]}}